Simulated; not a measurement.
{"formula": "La2Fe2Ni15", "space_group": "R-3m", "property": "plasma frequency and Fermi velocity", "method": {"name": "r²SCAN", "program": "The DFT code and BoltzTraP2 26.3.1", "known_error": "In our tests on 28 metals, its plasma frequencies missed the measured ones by 13% in the median and were mostly too high, most of all in the magnets Fe and FeSn, at 1.7 and 2.6 times the measured."}, "notes": ["BoltzTraP2 interpolated the bands from 2128 irreducible k-points. The sums over the Fermi surface are at 300 K, without spin–orbit coupling. The plasma frequency is Drude's, unscreened. All electrons are taken to have one mean free path λ, which isn't calculated. Correlations that make electrons heavier are left out.", "These are the figures of the magnetic order that is given, and can change much with that order.", "The remaining notes are on the crystal's structure and ground state.", "r²SCAN puts the magnetic metals Cr, Fe and Co too low in energy beside many of their compounds, so one that has been made can seem unstable, most of all where that element is among its competing phases.", "r²SCAN can give a metal moments that are too large, or that the real one lacks, and can choose the wrong order."], "structure": {"cell": {"a": 8.356, "c": 12.17}, "sites": [["La", "6c", 0, 0, 0.3448], ["Fe", "6c", 0, 0, 0.0935], ["Ni", "9d", 0.5, 0, 0.5], ["Ni", "18f", 0.2892, 0, 0], ["Ni", "18h", 0.1631, 0.8369, 0.1755]], "relaxed_in": "r²SCAN", "starting_structure": "a calculated one from the Alexandria database"}, "values": {"plasma_frequency_eV": 2.9, "rms_fermi_velocity_1e5_m_per_s": 2.12, "resistivity_times_mean_free_path_1e-16_ohm_m2": 16.8, "lowest_plasma_frequency_eV": 2.85, "highest_plasma_frequency_eV": 3.0, "resistivity_times_mean_free_path_along_best_axis_1e-16_ohm_m2": 14.4, "resistivity_times_mean_free_path_along_worst_axis_1e-16_ohm_m2": 18.2, "spin_polarisation_of_current_percent": 55}, "ground_state": {"method": "r²SCAN", "program": "dft", "energy_above_hull_meV_per_atom": 47, "magnetic_order": "ferromagnetic"}, "notes_on_the_results": {"notes": ["The plasma frequency is 2.85 eV in the ab plane and 3.00 along c, with a root mean square of 2.90.", "The resistivity times λ is 18.2 × 10⁻¹⁶ Ω m² in the ab plane and 14.4 along c, with a harmonic mean of 16.8.", "The mean plasma frequency is 2.55 eV for the majority spin and 1.38 eV for the minority spin, which add in squares. In these sums the two spins have 0.16 and 0.76 states per eV and atom, with root-mean-square velocities of 4.47 and 1.11 × 10⁵ m/s. With one relaxation time, the current's spin polarisation is 55%, in favour of the majority spin."]}, "run_times": {"this_property": ["r²SCAN single point with band energies, 25 runs (19 atoms, 400 k-points, spin-polarised): from 24 s (bands at 100 k-points) to 2.7 min (bands at 160 k-points) on 16 vCPUs, summing to 35 min.", "BoltzTraP2, band interpolation and Boltzmann transport, 5 runs (19 atoms, 23 bands): from 5 s (50 irreducible k-points) to 34 s (2,128 irreducible k-points) on 4 vCPUs (AMD EPYC), summing to 61 s.", "Together these used 9.3 vCPU-hours."]}}